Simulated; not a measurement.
{"formula": "CaGa2Te4", "space_group": "I422", "property": "Bader charges", "method": {"name": "r²SCAN+rVV10, with Bader's analysis of the density", "program": "our DFT code", "known_error": "In our tests on over 100 crystals, our DFT code's and VASP's mean charges of an element differed by 0.01 e in the median, and by about 0.3 e at most, in perchlorates, where our DFT code's match a calculation with all the electrons."}, "notes": ["A Bader charge is not an oxidation state: in a salt it's usually smaller, and in an alloy it also counts how the atoms share the space.", "Our own script averages the atoms' charges, and gives any maximum of the density on a bond between two like atoms of a non-metal or metalloid to those atoms.", "The values leave out spin–orbit coupling.", "The remaining notes are on the crystal's structure and ground state.", "With spin–orbit coupling a gap in r²SCAN+rVV10 is usually too narrow, so it needn't be nearer the real one than the gap without."], "caution": "The crystal's structure or ground state is in some doubt; see the notes after the results.", "values": {"mean_charges_e": {"Ca": 1.52, "Ga": 0.69, "Te": -0.72}, "mean_basin_volumes_Å3": {"Ca": 16.1, "Ga": 16.2, "Te": 41.5}}, "structure": {"cell": {"a": 8.061, "c": 6.657}, "sites": [["Ca", "2a", 0, 0, 0], ["Ga", "4c", 0, 0.5, 0], ["Te", "8j", 0.179, 0.679, 0.25]], "relaxed_in": "r²SCAN+rVV10", "starting_structure": "a calculated one from the Alexandria database"}, "ground_state": {"method": "r²SCAN+rVV10", "program": "our DFT code", "energy_above_hull_meV_per_atom": 40, "magnetic_order": "none"}, "notes_on_the_results": {"notes": ["The remaining notes are on the crystal's structure and ground state.", "Another structure of this formula, one built by analogy with a form of SrGa₂Te₄, in space group Cccm, lies 18 meV per atom below the crystal.", "In r²SCAN+rVV10, a gap as narrow as this crystal's is often half the real one, or less."]}, "run_times": {"this_property": ["Our DFT code, r²SCAN+rVV10 single point with Bader charges (7 atoms, 192 k-points): 29 s on 4 vCPUs (AMD EPYC)."]}}